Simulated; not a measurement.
{"formula": "RhTe6I3", "space_group": "R-3c", "property": "orbital make-up of the electronic states", "method": {"name": "r²SCAN+rVV10, with Löwdin's projections of the states", "program": "our DFT code", "known_error": "In our tests on 61 crystals, our DFT code and VASP agreed within 0.05 eV on a centre and 1 point on a share nine times in ten, but another choice of orbitals often changes a share by 10 to 60% of itself, and typically moves a centre by 0.1 eV, or by 0.3 for an early metal's d and 0.7 for a metal's p."}, "notes": ["Our DFT code projects the states on free atoms' orbitals, made orthogonal by Löwdin's method, and our own script averages over energy, so counts and shares are approximate.", "A shell's centre is the mean energy of the middle 80% of its filled states, over all its element's atoms, and its marks are the means around their 10% and 90% points. Its count includes its share of the bonds, so a formally empty shell has one too.", "Energies are from the valence-band top, and states are counted down to −12 eV, or −17 for Te 5s, Te 5p and I 5p. A shell may have gaps between its marks, so its centre is a mean and needn't be a level. Weight in a distant band can pull a mark far out, and the centre too.", "The shares of the highest filled and the lowest empty state are means over any states that are degenerate with them. Those within 0.3 eV can differ, since a flatter band nearby can outweigh that state.", "The rest of the states lies in shells that aren't named, such as most elements' outer s, or in no orbital, as between the atoms. Most metals' empty p shells aren't projected on, so their neighbours' counts and shares take in part of that weight.", "These states are calculated without spin–orbit coupling, which would split I 5p and Te 5p.", "The remaining notes are on the crystal's structure and ground state.", "Without spin–orbit coupling, a narrow gap in r²SCAN+rVV10 of a compound of Sb, Te, Hg or Tl can be too wide as well as too narrow.", "With spin–orbit coupling a gap in r²SCAN+rVV10 is usually too narrow, so it needn't be nearer the real one than the gap without."], "caution": "The crystal's structure or ground state is in some doubt; see the notes after the results.", "values": {"filled_shells": {"Rh 4d": {"electrons_per_atom": 8.3, "centre_eV": -2.32, "lower_mark_eV": -4.3, "upper_mark_eV": -0.9}, "Te 5s": {"electrons_per_atom": 1.9, "centre_eV": -11.01, "lower_mark_eV": -13.1, "upper_mark_eV": -6.2}, "Te 5p": {"electrons_per_atom": 3.9, "centre_eV": -2.89, "lower_mark_eV": null, "upper_mark_eV": -0.6}, "I 5p": {"electrons_per_atom": 5.3, "centre_eV": -1.85, "lower_mark_eV": -4.2, "upper_mark_eV": -0.5}}, "shares_within_0.3_eV_of_the_valence_band_top_percent": {"Te 5p": 53, "I 5p": 39, "Rh 4d": 3, "Te 5s": 3, "the rest": 2}, "shares_within_0.3_eV_of_the_conduction_band_bottom_percent": {"Te 5p": 69, "I 5p": 19, "Rh 4d": 4, "Te 5s": 3, "the rest": 5}, "shares_of_the_highest_filled_state_percent": {"I 5p": 48, "Te 5p": 40, "Rh 4d": 6, "Te 5s": 4, "the rest": 2}, "shares_of_the_lowest_empty_state_percent": {"Te 5p": 73, "I 5p": 17, "Te 5s": 4, "Rh 4d": 1, "the rest": 5}}, "structure": {"cell": {"a": 15.436, "c": 9.989}, "sites": [["Rh", "6a", 0, 0, 0.25], ["Te", "36f", 0.0679, 0.1635, 0.095], ["I", "18e", 0.7319, 0, 0.25]], "relaxed_in": "r²SCAN+rVV10", "starting_structure": "a calculated one from the Materials Project"}, "ground_state": {"method": "r²SCAN+rVV10", "program": "our DFT code", "energy_above_hull_meV_per_atom": 0, "magnetic_order": "none"}, "notes_on_the_results": {"notes": ["Part of Te 5p lies far down, among the s bands, which pull its lower mark down to −6.0 eV, so that isn't given as a value.", "The remaining notes are on the crystal's structure and ground state.", "The ground state's band edges weren't searched for again with spin–orbit coupling, so its gap with that may be too wide."]}, "run_times": {"this_property": ["Our DFT code, r²SCAN+rVV10 single point with density of states (20 atoms, 3×3×3 k-mesh, 7×7×7 k-mesh for the density of states): 49 s on 16 vCPUs (AMD EPYC)."]}}